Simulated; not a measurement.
{"step": "CHC(O)CHC(C)O* → CC(O)CHC(C)O* + H*", "face": "Rh(211)", "about": "Part of a network of reactions for the thermal atomic layer deposition of Rh on itself. The slab was cut from the crystal at rev-vdW-DF2's lattice (a = 3.811 Å), and is 8.4 Å thick, with its lowest 50% of atoms held. It has (111) terraces three atoms wide, between (100) steps. In rev-vdW-DF2's tests of this slab with Cl, CO and an adatom, a finer k-mesh than the energies' moved an energy of adsorption by up to 0.02 eV (1.3%), a wider cell (where the site was the same) by 0.006 eV (0.4%), and more held layers by 0.03 eV (1.7%), where the percentages are of those energies' mean size. The clean slab has no moment in rev-vdW-DF2, but r²SCAN+rVV10 has a magnetic state that is 2 meV an atom lower, which isn't used.", "method": "Plane-wave PAW DFT in our DFT code. rev-vdW-DF2 made the structures and vibrations, from starts that learned potentials proposed, and r²SCAN+rVV10, optB88-vdW and RPBE are single points on those structures. optB88-vdW is close kin to rev-vdW-DF2, so their agreement shows little, and RPBE has no dispersion, so it binds large fragments too weakly. A star marks what is adsorbed. Each fragment is alone in its cell on a clean face, where a film that grows is crowded and rough. Energies are electronic, with no zero-point energy unless they say so. The slab is Rh72, with its lowest 36 atoms held, in a cell of 1.07 nm² by 25 Å, with a dipole correction. Its k-mesh is 2×2 shifted for structures and 3×3 for energies, which are extrapolated from a Gaussian smearing of 0.2 eV. Each energy had a search for lower electronic states. rev-vdW-DF2's also tested for a magnet, and the other methods have spin only where it found one. Wavenumbers are with the slab held still, so by the reduced mass the stretch of a bond to one of its atoms is too low, by up to about half where that atom is much the lighter. Reactants and products are each at their lowest found, and apart, from runs that aren't among those timed here. Atoms count as bonded within 1.22 times the sum of their covalent radii plus 0.1 Å, and hollows of different stacking aren't told apart.", "search": "The learned potential PET-MAD began 18 scans and 40 guesses with the bonds half made, and refined the lowest, which it also tried at 24 other places. Another learned potential climbed from 32 copies of the lowest tops. DFT tried 3 of the lowest paths, and a lower one may exist. Moves between sites and conformers are taken to be faster than the step. One calculator jumped between all these structures, which is the likely cause of any warning on its trajectory's energy.", "known_errors": ["Against 15 barriers of small molecules on Ru, Rh, Ir and NiAl, derived from measurements (three are those of functionals that match molecular beams, one of them RPBE), the mean absolute error was 0.41 eV (46% of the mean size) in rev-vdW-DF2, 0.50 (55%) in r²SCAN+rVV10, 0.35 (39%) in optB88-vdW and 0.16 (18%) in RPBE. On average rev-vdW-DF2 put the 7 from the gas 0.56 eV (77%) too low, the 5 splittings on the surface 0.29 eV (31%) too low and the 3 recombinations 0.28 eV (22%) too high. In rev-vdW-DF2, 29 differences between them of over 0.2 eV (0.87 on average) were 58% off, and 86% had the right sign. So rev-vdW-DF2 missed our pass mark (0.2 eV and 25%, with differences under 50% off and 85% right in sign). RPBE met it. Trends between faces are barely tested. No measured case had a halogen, a precursor or a large ligand, or was on Mo or a silicide.", "A random 162 steps were searched again on PET-MAD alone, about three times as hard and from another seed. In rev-vdW-DF2 its top was over 0.1 eV lower (about 14% of a typical barrier) in 24, and that much higher in 11. Only 10 of the lower ones were converged saddles that lead to the products, and those were at most 0.5 eV lower.", "As a test of the program alone, VASP made r²SCAN+rVV10 single points on the same structures for 1099 steps of smaller fragments without spin. Its barriers differed from our DFT code's by a mean 0.004 eV (0.6% of their mean size), and by at most 0.03."], "outcome": "The top is a saddle that was converged on DFT's forces, with a negative curvature along its mode. DFT relaxations from its two sides gave the structures before and after it. Those could stop at 0.05 eV/Å, so either may be a shelf and no true minimum.", "top_above_the_reactants_eV": {"rev-vdW-DF2": 0.54, "r²SCAN+rVV10": 0.52, "optB88-vdW": 0.62, "RPBE": 0.51, "range": "0.11 eV, 20% of their mean size (0.10 eV without RPBE)"}, "reaction_energy_eV": {"rev-vdW-DF2": -0.59, "r²SCAN+rVV10": -0.66, "optB88-vdW": -0.49, "RPBE": -0.63, "range": "0.17 eV, 29% of their mean size (0.17 eV without RPBE)", "signs": "agree"}, "rates": {"about": "By transition-state theory, at kT/h over the highest in free energy of the top and the two sides, with no tunnelling, diffusion or count of equivalent paths. Where two fragments meet, a constant is per site, and is to be multiplied by both coverages. The adsorbate's atoms vibrate harmonically on a rigid slab, with imaginary modes and those under 50 cm⁻¹ raised to that, which understates the entropy of what is loosely bound.", "°C": [200, 300, 400], "forward": {"rev-vdW-DF2_zero_point_change_to_the_top_eV": -0.15, "rev-vdW-DF2_prefactor_over_the_top_at_300_°C_per_s": "1.6e+13", "log10_rate_constant_per_s": {"rev-vdW-DF2": [9.0, 9.8, 10.4], "r²SCAN+rVV10": [9.1, 9.9, 10.4], "optB88-vdW": [8.1, 9.0, 9.7], "RPBE": [9.3, 10.0, 10.6], "range": [1.2, 1.0, 0.9], "range_without_RPBE": [1.0, 0.9, 0.7]}}, "backward": {"rev-vdW-DF2_zero_point_change_to_the_top_eV": -0.05, "rev-vdW-DF2_prefactor_over_the_top_at_300_°C_per_s": "1.9e+13", "log10_rate_constant_per_s": {"rev-vdW-DF2": [1.7, 3.8, 5.3], "r²SCAN+rVV10": [1.1, 3.3, 4.8], "optB88-vdW": [1.9, 4.0, 5.4], "RPBE": [1.6, 3.7, 5.2], "range": [0.8, 0.7, 0.6], "range_without_RPBE": [0.8, 0.7, 0.6]}}}, "in_rev-vdW-DF2": {"apart": {"CHC(O)CHC(C)O*": "C to 3 Rh; C to 1 Rh (×2); O to 1 Rh (×2); C to 2 Rh", "CC(O)CHC(C)O*": "C to 3 Rh (×2); C to 2 Rh (×2); O to 1 Rh (×2); C to 1 Rh", "H*": "H to 2 Rh"}, "along_the_path": {"before": {"eV_against_the_top_on_the_structures_mesh": -0.33, "parting_C7–H8_Å": 1.12, "bonded": "C to 3 Rh; C to 1 Rh (×3); O to 1 Rh (×2); C to 2 Rh"}, "top": {"eV_against_the_top_on_the_structures_mesh": 0.0, "parting_C7–H8_Å": 1.53, "bonded": "C to 3 Rh (×2); C to 1 Rh (×2); O to 1 Rh (×2); C to 2 Rh; H to 1 Rh"}, "after": {"eV_against_the_top_on_the_structures_mesh": -0.5, "parting_C7–H8_Å": 3.14, "bonded": "C to 3 Rh (×2); C to 1 Rh (×2); O to 1 Rh (×2); C to 2 Rh; H to 3 Rh"}}, "at_the_top": {"bonds_to_the_slab_Å": {"C1–Rh(s)": [1.97, 2.01, 2.02], "C2–Rh(s)": [2.26], "O3–Rh(s)": [2.25], "C4–Rh(s)": [2.37, 2.52], "C6–Rh(s)": [2.26], "C7–Rh(s)": [2.01, 2.03, 2.03], "H8–Rh(s)": [1.64], "O9–Rh(s)": [2.19]}, "own_bonds_Å": {"C1–C2": 1.47, "C2–O3": 1.32, "C2–C4": 1.46, "C4–H5": 1.09, "C4–C6": 1.47, "C6–C7": 1.48, "C6–O9": 1.31}, "bader_charge_e": -1.34, "bader_charges_e": {"C1": -0.34, "C2": 0.65, "O3": -1.01, "C4": -0.11, "H5": 0.1, "C6": 0.67, "C7": -0.32, "H8": 0.03, "O9": -1.01}, "work_function_eV": {"clean": 5.15, "with_it": 5.21}, "d_band_centre_of_the_bonded_atoms_when_clean_eV": -1.79, "largest_move_of_a_slab_atom_Å": 0.24, "wavenumbers_cm-1": "721i 125 210 234 249 261 295 351 395 428 452 466 530 572 595 644 688 785 906 953 1159 1191 1204 1237 1309 1841 3061", "structure_Å": "C1 0.00 0.00 0.26; C2 -0.70 -0.96 1.11; O3 -1.96 -0.81 1.49; C4 -0.06 -2.21 1.52; H5 -0.46 -2.67 2.43; C6 1.30 -2.64 1.17; C7 2.20 -1.81 0.33; H8 3.55 -2.16 0.95; O9 1.68 -3.82 1.62; Rh(s) -0.56 -0.82 -1.48; Rh(s) 1.88 0.00 -0.48; Rh(s) -0.22 1.76 -0.59; Rh(s) -1.91 -2.57 0.09; Rh(s) 0.17 -4.27 0.10; Rh(s) 1.58 -2.56 -1.45; Rh(s) 4.03 -1.71 -0.55"}}, "run_times": ["a search for a fragment's poses with the learned potential PET-MAD (81 atoms): 549 s on 16 vCPUs (AMD EPYC).", "a search for a step's saddles with the learned potential PET-MAD (81 atoms): 989 s on 16 vCPUs (Intel Xeon).", "rev-vdW-DF2 search for a saddle and its ends in our DFT code, with the learned potential PET-MAD choosing the steps, 2 runs (81 atoms): 690 to 1,512 s each on 16 vCPUs (AMD EPYC, Intel Xeon).", "rev-vdW-DF2 relaxation of a slab in our DFT code (72 atoms): 34 s on 16 vCPUs (AMD EPYC).", "rev-vdW-DF2 single point on a slab in our DFT code, with a search for lower electronic states, 3 runs (72 to 81 atoms): 25 to 386 s each on 16 vCPUs (AMD EPYC).", "r²SCAN+rVV10 single point on a slab in our DFT code, with a search for lower electronic states, 2 runs (72 to 81 atoms): 122 to 351 s each on 16 vCPUs (AMD EPYC).", "optB88-vdW single point on a slab in our DFT code, with a search for lower electronic states, 2 runs (72 to 81 atoms): 38 to 128 s each on 16 vCPUs (AMD EPYC, Intel Xeon).", "RPBE single point on a slab in our DFT code, with a search for lower electronic states, 2 runs (72 to 81 atoms): 29 to 51 s each on 16 vCPUs (AMD EPYC).", "searches for saddles and their ends with a learned potential, and not DFT (81 atoms): 31 s on one shared H100.", "rev-vdW-DF2 force constants of an adsorbate by finite differences in our DFT code, 2 runs (81 atoms): 400 to 471 s each on 16 vCPUs (AMD EPYC)."]}